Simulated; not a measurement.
{"formula": "BaCrO4", "space_group": "Pnma", "property": "the gap, split-off energies, and Rashba and valley splittings of an insulator", "method": {"name": "a study of the band edges with spin–orbit coupling, starting from the crystal as relaxed in r²SCAN", "program": "dft", "settings": {"functional": "r2SCAN"}, "run_in": "r²SCAN with spin–orbit coupling", "as_run": ["The DFT code calculated the crystal again in r²SCAN with spin–orbit coupling, self-consistently and with no atom moved."], "in_general": "The DFT code finds the band edges self-consistently with spin–orbit coupling, on the ground state's structure. A Rashba or other linear coefficient is half the slope at which the spins' branches part, from where time reversal joins them. In r²SCAN, split-off energies lie typically 5% under the measurements in Carrier and Wei (arXiv:cond-mat/0403409). One giant Rashba splitting matches Sakano's photoemission (arXiv:1205.3005). The gaps are too narrow. The DFT code gives the levels and spins. Our own scripts take their differences and slopes, and take the crystal field out of a split-off energy by Hopfield's model."}, "notes": ["The DFT code calculated the crystal again in r²SCAN with spin–orbit coupling, self-consistently and with no atom moved.", "The crystal has an inversion, which with time reversal keeps every level twofold, so no band's spins are split."], "structure": {"cell": {"a": 9.102, "b": 5.534, "c": 7.337}, "sites": [["Ba", "4c", 0.1836, 0.25, 0.1556], ["Cr", "4c", 0.058, 0.25, 0.6939], ["O", "4c", 0.1822, 0.25, 0.5334], ["O", "4c", 0.3907, 0.25, 0.8856], ["O", "8d", 0.0816, 0.0091, 0.8222]], "relaxed_in": "r²SCAN", "starting_structure": "a calculated one from the Materials Project"}, "values": {"band_gap_with_spin–orbit_coupling_in_r²SCAN_in_eV": 3.24, "split-off_energy_of_the_valence_edge_in_r²SCAN_in_eV": null, "spin_splitting_at_the_valence_edge_in_r²SCAN_in_meV": 0, "linear_coefficient_of_the_valence_edge's_spin_splitting_in_r²SCAN_in_eV_Å": 0, "share_of_Rashba's_pattern_in_the_valence_edge's_spins_in_r²SCAN_in_%": 0, "share_of_the_valence_edge's_spins_on_one_axis_in_r²SCAN_in_%": null, "overall_share_of_the_valence_edge's_spins_on_one_axis_in_r²SCAN_in_%": null, "split-off_energy_of_the_conduction_edge_in_r²SCAN_in_eV": null, "spin_splitting_at_the_conduction_edge_in_r²SCAN_in_meV": 0, "linear_coefficient_of_the_conduction_edge's_spin_splitting_in_r²SCAN_in_eV_Å": 0, "share_of_Rashba's_pattern_in_the_conduction_edge's_spins_in_r²SCAN_in_%": 0, "share_of_the_conduction_edge's_spins_on_one_axis_in_r²SCAN_in_%": null, "overall_share_of_the_conduction_edge's_spins_on_one_axis_in_r²SCAN_in_%": null, "valley_splitting_of_the_valence_edge_in_r²SCAN_in_meV": 0}, "notes_on_the_results": {"notes": ["Band gap with the coupling: 3.24 eV, indirect, from the zone-boundary point k = (0.5, 0, 0.5) to a point near k = (0, 0, 0.09), against 3.24 eV without it. At the conduction edge's k-point the direct gap is only 34 meV wider. Here k is in the reciprocal axes of the conventional cell.", "Without the coupling, neither edge is a threefold level that lies clear of the other bands, so no split-off energy is given."]}, "run_times": {"this_calculation": ["r²SCAN+SOC single point with band energies (24 atoms, 24 k-points, with a search for the band edges over many further k-points): 7.9 min on 16 vCPUs (AMD EPYC)."]}}